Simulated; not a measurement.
{"formula": "SrIn", "space_group": "Fdd2", "property": "surface energy and work function", "of": {"face": "(1 1 1)", "terminations": ["half a plane of In, with Sr at 1.75 Å beneath it as cut", "half a plane of In, with Sr at 0.39 Å and In at 0.54 Å beneath it as cut"]}, "method": {"name": "r²SCAN on a slab", "program": "dft", "known_error": "In our r²SCAN tests, work functions were 0.2 eV too low on average and up to 0.7 (37 faces of 16 crystals), and five elements' mean surface energies within 21% of measurement; compounds' are untested."}, "notes": ["The surface stress is rough: in our test on one face of a metal, it went from 0.8 to 1.9 N/m with the mesh and the thickness.", "The cut leaves half of one plane on each side, and a face that ends in a whole plane can have very different values.", "The slab's two sides differ, so its energy and stress are their means, and any pair of numbers is in the order of the terminations.", "The slab is bare and stoichiometric. A learned potential (PET-OMat) chose its cut and starting positions, from which r²SCAN relaxed it, with its middle held. A reconstruction may have been missed, and no other thickness was tried."], "caution": "The crystal's structure or ground state is in some doubt; see the notes after the results.", "values": {"mean_surface_energy_J_per_m2": 0.62, "work_function_eV": [3.12, 2.84], "mean_tensile_surface_stress_averaged_over_directions_N_per_m": 0.4, "outer_atoms_move_out_from_slab_middle_A": [{"In": -0.71}, {"In": -0.43}]}, "structure": {"cell": {"a": 10.087, "b": 25.97, "c": 8.411}, "sites": [["Sr", "16b", 0.101, 0.0701, 0], ["Sr", "16b", 0.1047, 0.3266, 0.7647], ["In", "16b", 0.1193, 0.2129, 0.962], ["In", "16b", 0.1247, 0.4648, 0.8014]], "relaxed_in": "r²SCAN", "starting_structure": "a calculated one from the Materials Project", "slab": {"atoms": 64, "thickness_A": 12.5, "surface_cell": {"a": 13.13, "b": 13.65, "gamma": 101.4}}}, "ground_state": {"method": "r²SCAN", "program": "dft", "energy_above_hull_meV_per_atom": 0, "magnetic_order": "none"}, "notes_on_the_results": {"notes": ["The cut breaks 15.4 Sr–In (3.35 to 3.74 Å), 6.8 Sr–Sr (4.06 to 4.35 Å) and 2.8 In–In (3.11 to 3.45 Å) bonds per nm², for the two new faces together.", "Another cut of this face gives 0.58 J/m², as the mean of its two sides.", "The remaining notes are on the crystal's structure and ground state.", "The ground state's bands, in r²SCAN, touch or overlap only slightly, and that functional can close a real gap."]}, "run_times": {"this_property": ["The learned potential PET-OMat, first guess at the structure, which DFT may not use (16 atoms): 9 s on 4 vCPUs (AMD EPYC).", "The learned potential PET-OMat, screening and relaxations of candidate slabs, 3 runs (at most 112 atoms): from 2.3 min (1 face) to 3.0 min (13 faces) on 16 vCPUs, summing to 7.7 min.", "r²SCAN relaxation in a fixed cell, 5 runs (cell with vacuum): from 32 s (16 atoms, 36 k-points, 4 steps) to 4.0 min (48 atoms, 18 k-points, 8 steps) on 16 vCPUs (AMD EPYC), summing to 13 min.", "r²SCAN single point, 9 runs: from 30 s (16 atoms, 81 k-points, cell with vacuum) to 3.9 min (64 atoms, 20 k-points, cell with vacuum) on 16 vCPUs (AMD EPYC), summing to 17 min.", "Together these used 10 vCPU-hours.", "These runs were for 5 cuts of its faces together."]}}